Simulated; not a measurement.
{"formula": "Co2Te3O8", "space_group": "C2/c", "property": "band gap and magnetic moments under pressure", "method": {"name": "r²SCAN+U (U = 2.3 eV on Co), from cells of slightly less and more volume with the shape and atoms relaxed, at 0 K", "program": "dft", "known_error": "In our tests of r²SCAN on nine mostly stiff crystals without moments, the gap's dE/d ln V was on average 1.0 eV from the measured one and its dE/dP 7 meV per GPa, though a soft crystal's error per GPa can be many times that, and those tests say nothing of a magnet's slopes."}, "notes": ["The slopes leave out spin–orbit coupling, which can change them.", "The remaining notes are on the crystal's structure and ground state.", "In our tests on oxides, the gap in r²SCAN with a U missed measured ones by 0.5 eV on average, and was about as often too wide as too narrow.", "r²SCAN+U can choose the wrong magnetic order, or give one to a crystal that really has none."], "values": {"gap_slope_with_pressure_meV_per_GPa": -92.7, "gap_slope_with_log_volume_eV": 4.93, "least_direct_gap_slope_with_log_volume_eV": 4.98, "log_moment_slope_with_log_volume": 0.04, "hydrostatic_bulk_modulus_GPa": 53.2}, "measured": ["Measured: bulk modulus 40 GPa (powder, synchrotron X-ray diffraction in neon)."], "structure": {"cell": {"a": 12.778, "b": 5.213, "c": 11.626, "beta": 98.92}, "sites": [["Co", "8f", 0.2288, 0.2006, 0.3514], ["Te", "4e", 0, 0.8488, 0.25], ["Te", "8f", 0.1359, 0.1945, 0.0552], ["O", "8f", 0.0793, 0.0737, 0.3559], ["O", "8f", 0.1138, 0.1198, 0.6393], ["O", "8f", 0.1976, 0.3694, 0.1909], ["O", "8f", 0.239, 0.4898, 0.9713]], "relaxed_in": "r²SCAN+U (U = 2.3 eV on Co)", "starting_structure": "a calculated one from the Materials Project"}, "ground_state": {"method": "r²SCAN+U", "program": "dft", "energy_above_hull_meV_per_atom": 0, "band_gap_eV": 3.23, "band_gap_with_spin_orbit_eV": 3.22, "magnetic_order": "antiferromagnetic"}, "notes_on_the_results": {"notes": ["With 2% less and more volume (steps of 0.02 in ln V), and the shape and atoms relaxed, in the same magnetic order, the pressure changes by +1.12 and −1.00 GPa, which is a bulk modulus of 53.2 GPa. Each 1% of volume changes a by 0.41%, b by 0.29% and c by 0.31%, and the angles too.", "The r²SCAN+U gap changes by −102 meV when squeezed and by +95 meV when stretched, so dE/d ln V is 4.93 eV and dE/dP is −92.7 meV per GPa.", "The least direct gap changes by −104 meV when squeezed and by +96 meV when stretched, so its dE/d ln V is 4.98 eV and its dE/dP is −93.7 meV per GPa.", "The integral of the spin density's size, which is 0.45 μB per atom, changes by −0.07% when squeezed and by +0.07% when stretched, so d ln m/d ln V is 0.04."]}, "run_times": {"this_property": ["r²SCAN+U relaxation in a fixed cell, 7 runs (52 atoms, 60 k-points, spin-polarised): from 1.7 min (3 steps) to 3.9 min (7 steps) on 16 vCPUs (AMD EPYC), summing to 23 min.", "r²SCAN+U single point with band energies, 3 runs (52 atoms, 60 k-points, spin-polarised): from 90 s to 2.1 min (both of those: bands at 20 k-points) on 16 vCPUs (AMD EPYC), summing to 5.6 min.", "Together these used 7.6 vCPU-hours."]}}